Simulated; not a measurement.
{"formula": "Ni3Au2Al2", "space_group": "R-3m", "property": "optical response and colour of a metal", "method": {"name": "r²SCAN", "program": "dft", "known_error": "In our tests on 21 metals, its reflectance near 633 nm missed the measured one by 4 percentage points in the median, but by 19 to 28 in copper, TiN and AuAl₂, and in an earlier test by 38 in VN."}, "notes": ["The spectrum is that of independent particles, without local fields or spin–orbit coupling. The free electrons' damping isn't calculated, but taken as 0.1 eV. The transitions between bands are smeared by 0.1 eV, and their lifetimes, which would smooth peaks and dips, are left out.", "A reflectance is a flat surface's at normal incidence, and the colour is that of its mirror reflection in daylight. They and ε are means over polarisations. The film is free-standing and has that mean ε, and the sunlight is AM1.5G. The sphere is far smaller than the wavelength, and a value for a range is a mean over photon energy. The dip is the lowest clear local minimum from 390 to 750 nm, and its place is only rough.", "r²SCAN puts the filled d bands of Au too high, so any transitions from them begin too low, in a true metal by some tenths of an eV.", "The lowest plasmon is taken as the first energy at which ε₁ rises through zero with an ε₂ under 2, or under 5 if that zero is sharp. The strongest peak of energy loss can lie far higher. Over 8 eV ε₁ often grazes zero, so the plasmon can be many eV wide, and another zero could have counted. Its energy hasn't been tested against measurement."], "values": {"unscreened_plasma_energy_of_free_electrons_eV": 5.72, "polarisation_of_plasmon_and_onset": "none, as they are those of the mean ε", "lowest_plasmon_eV": 13.75, "interband_onset_eV": null, "reflectance_percent": {"450 nm": 40, "550 nm": 55, "633 nm": 60, "650 nm": 61}, "permittivity_at_633_nm": {"ε1": -7.1, "ε2": 13}, "dip_in_reflectance": {"wavelength_nm": 440, "reflectance_percent": 40}, "interband_ε2": {"0.5 eV": 60, "0.75 eV": 28, "1 eV": 29, "1.25 eV": 22, "1.5 eV": 19, "2 eV": 12, "3 eV": 11, "5 eV": 6.6}, "plasmonic_quality_−ε1/ε2_at_633_nm": 0.54, "colour_CIELAB": {"L*": 79, "a*": 0, "b*": 13, "C*": 13}, "sunlight_absorbed_by_an_opaque_piece_percent": 36, "daylight_through_a_10_nm_film_percent": 36, "width_of_hyperbolic_range_eV": 0.0, "absorption_of_a_small_sphere_in_water_um2_per_um3": {"400 to 700 nm": 23, "700 to 1350 nm": 5.3}, "mean_interband_ε2_from_800_to_2500_nm": 28}, "structure": {"cell": {"a": 4.066, "c": 20.228}, "sites": [["Ni", "3a", 0, 0, 0], ["Ni", "6c", 0, 0, 0.2646], ["Au", "6c", 0, 0, 0.1285], ["Al", "6c", 0, 0, 0.3846]], "relaxed_in": "r²SCAN", "starting_structure": "a calculated one from the Alexandria database"}, "ground_state": {"method": "r²SCAN", "program": "dft", "energy_above_hull_meV_per_atom": 99, "magnetic_order": "none"}, "notes_on_the_results": {"notes": ["The free electrons' plasma energy is 5.72 eV (5.7 across c and 5.8 along c). The mean ε₁ first rises through zero at 2.76 eV, but with an ε₂ of 8.8 that is too damped to count as a plasmon. The lowest zero that is sharp, or has little loss, is the plasmon at 13.75 eV.", "Up to 8 eV, the mean ε₂ of the transitions between bands has local peaks of 11 at 3.0 eV and 9.6 at 4.5 eV. It is already over 1 at 0.3 eV, the lowest energy that is looked at, so no onset is given. A clear window, in which it stays under 1 just above the plasmon, is looked for only where the plasmon lies under 5 eV.", "Between 0.5 and 5 eV, a small sphere of it in water absorbs with its most prominent peak at 2.67 eV, where its cross-section for each volume is 30 μm² per μm³ and ε is −1.4 + 8.2i for the polarisation that absorbs most. By 5 eV that cross-section has risen further, to 75. The sphere's plasmon needs ε₁ near −3.5 and a small ε₂.", "From 3.55 eV to 4.60 eV, ε₁ is negative for one polarisation and positive for another, and that is the widest of several such stretches. But to count as hyperbolic it has to be larger in size than ε₂ in both, and no such range is 0.05 eV wide. Within that stretch it comes nearest at 4.49 eV, where ε is −1.1 + 8.4i across c and 1.7 + 12i along c."]}, "run_times": {"this_property": ["r²SCAN single point with independent-particle optics (7 atoms, 784 k-points, 97 bands, k·p interpolation between the k-points): 67 s on 4 vCPUs (AMD EPYC)."]}}